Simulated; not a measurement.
{"formula": "CaTiF5", "space_group": "C2/c", "property": "vacancy", "of": {"defect": "Ti vacancy", "charge": 0}, "method": {"name": "r²SCAN+U (U = 1.4 eV on Ti) supercell, relaxed in a fixed cell", "program": "dft", "known_error": ""}, "notes": ["Only the neutral defect was calculated, though in a crystal with a gap a charged one may cost less.", "The remaining notes are on the crystal's structure and ground state.", "In our tests on five chlorides and bromides, the gap in r²SCAN with a U was up to 1.5 eV too narrow. We have tested no fluoride, whose gap may be several eV too narrow.", "r²SCAN+U can choose the wrong magnetic order, or give one to a crystal that really has none.", "A U can give moments to a compound with one d electron that really has none, as it does the metal SrVO₃, and VO₂, whose ions really pair."], "caution": "The crystal's structure or ground state is in some doubt; see the notes after the results.", "values": {"formation_energy_with_its_atom_put_in_its_element_eV": null, "element_as": null, "change_of_net_moment_muB": null}, "structure": {"cell": {"a": 9.088, "b": 6.613, "c": 7.679, "beta": 114.88}, "sites": [["Ca", "4e", 0, 0.4579, 0.25], ["Ti", "4a", 0, 0, 0], ["F", "4e", 0, 0.0966, 0.25], ["F", "8f", 0.0115, 0.3013, 0.9688], ["F", "8f", 0.2295, 0.021, 0.6191]], "relaxed_in": "r²SCAN+U (U = 1.4 eV on Ti)", "starting_structure": "a measured one from the Crystallography Open Database"}, "ground_state": {"method": "r²SCAN+U", "program": "dft", "energy_above_hull_meV_per_atom": 0, "magnetic_order": "ferromagnetic", "kind_of_order_is_decided_in_this_method": false}, "notes_on_the_results": {"notes": ["Its energy isn't settled. It changes the moments of atoms over 5.6 Å away by up to 1.4 μB, so the supercell has left the crystal's magnetic state. In a supercell of 70 atoms that repeats every 10.1 Å, the calculation gave 7.51 eV for the vacancy, against Ti's fitted energy. The cell's net moment changed by −6.00 μB. A lone vacancy's energy in this crystal may be very different, so nothing here counts as a value. A learned potential (PET-OMat) gave DFT its first guess. Five further starting structures for DFT had a new bond or two between the vacancy's anions, or one anion moved into the empty site. Those gave no clearly lower form.", "The remaining notes are on the crystal's structure and ground state.", "The magnetic order is undecided, since the lowest states are too close to rank with confidence."]}, "run_times": {"this_property": ["The learned potential PET-OMat, relaxations of a supercell with a vacancy (69 atoms, 1 defect position): 84 s on 16 vCPUs (Intel Xeon).", "r²SCAN+U relaxation in a fixed cell, 23 runs (8 k-points, spin-polarised): from 66 s (69 atoms, 7 steps) to 16 min (69 atoms, 29 steps) on 16 vCPUs, summing to 3.4 h.", "r²SCAN+U single point, 2 runs (14 atoms, spin-polarised): 24 s (40 k-points) and 41 s (90 k-points) on 4 vCPUs (Intel Xeon).", "r²SCAN+U single point, 4 runs (69 atoms, 18 k-points, spin-polarised): 57 s to 3.2 min each on 16 vCPUs (Intel Xeon), summing to 8.0 min.", "Together these used 56 vCPU-hours.", "Its runs, timed or not, include those on the perfect crystal, but not any shared ones behind its element's energy."]}}